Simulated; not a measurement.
{"formula": "BaAg2SnSe4", "space_group": "I222", "property": "point defect", "of": {"defect": "La on Ba's site"}, "method": {"name": "HSE06 supercell at one k-point, with the atoms held where r²SCAN+rVV10 left them after a search in PBEsol, and corrected for its size", "program": "VASP 6.6.1, with our DFT code for the band gap and the permittivities, and pydefect 0.10.1 for the correction"}, "notes": ["Charges from +1 to −1 were calculated, in a supercell of 48 atoms whose images lie 11.2 Å apart. There, at one mean-value k-point, away from Γ, VASP relaxed eleven defect structures with PBEsol, and then, with r²SCAN+rVV10, the best at each charge that the defect held. A relaxation stops, often at its first step in the second functional, once it is predicted to gain under 4 meV more in the first or 8 meV in the second, and that gain is counted. One that runs out of steps may have up to 50 meV left. The size correction (after Kumagai and Oba) uses a static permittivity of 10.6 to 14.5 by axis.", "Where La has a partly filled d or f shell, its levels are less sure, since its structures and spins come from semilocal functionals, and a hybrid too can misplace such a shell.", "This La has its usual valence at a charge of +1, so at −1 the last electrons may be trapped on the host's atoms beside it. Only the nearest neighbours are listed, so longer bonds may be left out.", "The remaining notes are on the crystal's structure and ground state.", "r²SCAN+rVV10 puts Cu's and Ag's filled d levels too high, so such a compound's gap is typically 0.6 to 1.1 eV too narrow, and can close."], "caution": "Some of these results are doubtful; see the notes after them.", "values": {"host_band_gap_eV": 0.87, "stable_charges": [1, -1], "further_charges_may_be_stable": true, "transition_levels": [{"charges": "+1/-1", "above_valence_band_eV": 0.76, "below_conduction_band_eV": 0.11}]}, "structure": {"cell": {"a": 7.14, "b": 7.463, "c": 8.339}, "sites": [["Ag", "4i", 0, 0, 0.3208], ["Ba", "2b", 0.5, 0, 0], ["Sn", "2d", 0, 0.5, 0], ["Se", "8k", 0.205, 0.3019, 0.1738]], "relaxed_in": "r²SCAN+rVV10", "starting_structure": "a measured one from the Crystallography Open Database"}, "ground_state": {"method": "r²SCAN+rVV10", "program": "our DFT code", "energy_above_hull_meV_per_atom": 0, "magnetic_order": "none"}, "notes_on_the_results": {"notes": ["VASP then ran HSE06 on four of the defect's structures and on the perfect cell, with the atoms held. Those are the states that were stable in r²SCAN or might become so, with any other spin that lay lowest in PBEsol but that neither of the two could hold, and the hybrid hasn't tested any other charge. The valence-band top is the perfect cell's highest level, moved by r²SCAN's step from its k-point to the true top, and the gap of 0.9 eV is HSE06's by our DFT code. These values leave out spin–orbit coupling, which hardly changes the ground state's gap.", "As the Fermi level rises through the gap, the defect's charge goes from +1 to −1. (+1/−1) lies 0.76 eV above the valence-band top and 0.11 eV below the conduction-band bottom. It takes more than one electron at once, but there the charge 0 lies 0.09 eV higher by a hydrogen-like estimate, so near that a negative U isn't shown.", "Counting from the valence-band top, the study from r²SCAN+rVV10's energies, in the same gap, has (+1/−1) at 0.59 eV.", "At a charge of +1, it has 8 Se at 3.21 to 3.28 Å and 4 Ag at 3.99 to 4.09 Å, where Ba had 8 Se at 3.42 Å and 4 Ag at 4.02 Å. At a charge of −1, it has 8 Se at 3.10 to 3.36 Å and 3 Ag at 3.77 to 4.04 Å, where Ba had 8 Se at 3.42 Å and 4 Ag at 4.02 Å (of which 1 Ag is now 4.34 Å away), and one Se atom has moved 0.8 Å off its site.", "The level (+1/−1) lies so near the conduction-band bottom that the charge −1 may not be stable."], "on_the_method": {"known_error": "Twenty donors' levels were 0.13 eV from measured ones on average, but the eight deeper than 0.1 eV were 0.3 off and the worst 1.2."}}, "run_times": {"this_property": ["Our DFT code, r²SCAN single point, 2 runs (8 atoms): 7 s (45 k-points) and 13 s (192 k-points) on 4 vCPUs (AMD EPYC).", "Our DFT code, r²SCAN single point with band energies, 2 runs (8 atoms, 108 k-points): 13 s (bands at 8 k-points) and 33 s (bands at 95 k-points) on 4 vCPUs (AMD EPYC).", "Our DFT code, HSE06 single point with band energies (8 atoms, 4×4×4 k-mesh, bands at 2 k-points): 62 s on 16 vCPUs (AMD EPYC).", "Our DFT code, HSE06 single point (8 atoms, 4×4×4 k-mesh): 48 s on 16 vCPUs (AMD EPYC).", "Our DFT code, r²SCAN single point with band energies (8 atoms, 96 k-points, bands at 4 k-points): 14 s on 4 vCPUs (AMD EPYC).", "Our DFT code, r²SCAN DFPT Γ-point phonons, permittivity and Born charges with their ground state (8 atoms, 192 k-points, 8×8×8 k-mesh for the density and further k-points of its own for the field's response): 1.9 min on 16 vCPUs (AMD EPYC).", "pydefect, finite-size charge corrections, 18 runs: 1 to 4 s each on 4 vCPUs (AMD EPYC), summing to 49 s.", "Its runs, timed or not, include those on the perfect crystal, and the semilocal search for the defect's structures."]}}